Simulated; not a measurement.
{"formula": "Cs4RbCuO2Se", "space_group": "P4/mmm", "property": "refractive index and optical absorption", "method": {"name": "r²SCAN+rVV10 by independent particles, moved to HSE06's gap, without excitons, local fields, phonons or spin–orbit coupling", "program": "dft", "known_error": "In our tests on 54 crystals with direct gaps over 1.2 eV, it missed the refractive index measured below the gap by 3% on average, while Abbe numbers were about a quarter too high, and absorption near the edge was often only half the measured."}, "notes": ["The onsets share the error of HSE06's gap. In our tests on 80 compounds of Cu or Ag, HSE06 missed the measured gap by 0.35 eV on average, and was usually too narrow.", "The remaining notes are on the crystal's structure and ground state.", "r²SCAN binds monovalent Cu in oxides too weakly against divalent Cu and the metal, by about 0.1 eV for each Cu atom in our test against measurement. So it makes Cu₂O unstable against CuO and Cu, though the real one is stable.", "r²SCAN+rVV10 puts Cu's and Ag's filled d levels too high, so such a compound's gap is typically 0.6 to 1.1 eV too narrow, and can close."], "caution": "Some of these results are doubtful; see the notes after them.", "structure": {"cell": {"a": 5.835, "c": 9.039}, "sites": [["Cs", "4i", 0, 0.5, 0.2616], ["Rb", "1a", 0, 0, 0], ["Cu", "1b", 0, 0, 0.5], ["O", "2g", 0, 0, 0.3028], ["Se", "1c", 0.5, 0.5, 0]], "relaxed_in": "r²SCAN+rVV10", "starting_structure": "a calculated one from the Open Quantum Materials Database"}, "values": {"refractive_index_at_long_wavelengths": 1.83, "electronic_permittivity": 3.37, "refractive_index_at_589_nm": 1.91, "refractive_index_at_589_nm_by_polarisation": {"across c": 1.9, "along c": 1.93}, "birefringence_at_long_wavelengths": 0.012, "birefringence_at_589_nm": 0.024, "abbe_number": null, "onset_of_direct_absorption_at_1_per_μm_eV": 2.71, "onset_above_band_gap_eV": 0.64, "onset_of_direct_absorption_at_10_per_μm_eV": 3.83, "direct_absorption_at_589_nm_per_μm": 0, "efficiency_of_an_ideal_solar_cell_0.5_μm_thick_by_direct_absorption_percent": 3.4}, "ground_state": {"method": "r²SCAN+rVV10", "program": "dft", "energy_above_hull_meV_per_atom": 20, "magnetic_order": "none"}, "notes_on_the_results": {"notes": ["Every transition is moved up by 1.16 eV, which makes the least direct gap 2.09 eV, as in HSE06. The band gap in HSE06 is 2.07 eV, and without phonons nothing is absorbed between the two.", "The transition across r²SCAN+rVV10's least direct gap, at Γ, is forbidden or nearly so: its Kane energy 2|p|²/m is under 0.01 eV. The first transition at that point whose mean Kane energy is 1 eV or more lies 1.74 eV higher.", "Direct absorption that is under 1 per μm, but can still matter in a thick piece, begins at the least direct gap of 2.09 eV.", "Some polarisation reaches 1 per μm at 2.63 eV, but from 2.92 to 3.57 eV none does, and only at 3.57 eV do they all. By axis, it is first reached at 3.57 eV across c and 2.63 eV along c. In between, the strongest absorption falls back to 0.01 per μm, at 3.18 eV.", "Up to 9 eV, the mean ε₂, smoothed by 0.1 eV, has peaks of 0.11 at 2.8 eV, 3.7 at 4.1 eV, 4.1 at 5.4 eV and 3.1 at 6.3 eV.", "The mean index rises by 0.0737 from 656 to 486 nm, for an Abbe number of 12.3, which doesn't count, since the crystal absorbs at or near those wavelengths.", "Sunlight (AM1.5G) offers 13.1 mA/cm² above the band gap of 2.07 eV, of which a film 500 nm thick on a mirror, with no reflection at its front, absorbs 2.1. With only the radiative loss of a perfect absorber with that gap, a film's efficiency would be 3.4%. That is as uncertain as the absorption near the edge.", "The shift exceeds the gap that it corrects, so the strength of the absorption near the edge is uncertain.", "A weaker band lies below the main absorption, and the onset at 1 per μm may be either's."]}, "run_times": {"this_property": ["HSE06 single point with band energies (9 atoms, 75 k-points, bands at 5 k-points): 29 s on 16 vCPUs (Intel Xeon).", "r²SCAN+rVV10 single point with independent-particle optics (9 atoms, 100 k-points, 50-point k-mesh for the optics, 99 bands, k·p interpolation between the k-points): 62 s on 4 vCPUs (Intel Xeon).", "r²SCAN+rVV10 single point with independent-particle optics (9 atoms, 100 k-points, 1 k-point for the optics, 16 empty bands): 36 s on 4 vCPUs (Intel Xeon).", "Together these used 14 vCPU-minutes."]}}